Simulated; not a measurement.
{"formula": "HfTiTe3", "space_group": "P2_1/m", "property": "band gap", "method": {"name": "HSE06, without phonons or spin–orbit coupling", "program": "dft", "known_error": "In our tests HSE06 left no gap in two magnets that are measured to have one of about 1 eV or more."}, "notes": ["The calculation keeps the crystal's symmetry, so it could miss a gap that needs orbitals or charges to order, or atoms to pair.", "The remaining notes are on the crystal's structure and ground state.", "r²SCAN+rVV10 can give a metal moments that are too large, or that the real one lacks, and can choose the wrong order."], "caution": "Some of these results are doubtful; see the notes after them.", "structure": {"cell": {"a": 7.004, "b": 3.907, "c": 9.968, "beta": 104}, "sites": [["Hf", "2e", 0.2249, 0.25, 0.0012], ["Ti", "2e", 0.3792, 0.25, 0.3595], ["Te", "2e", 0.5167, 0.25, 0.8274], ["Te", "2e", 0.7618, 0.25, 0.497], ["Te", "2e", 0.9801, 0.25, 0.19]], "relaxed_in": "r²SCAN+rVV10", "starting_structure": "a calculated one from the Alexandria database"}, "values": {"band_gap_eV": 0.0}, "ground_state": {"method": "r²SCAN+rVV10", "program": "dft", "energy_above_hull_meV_per_atom": 31, "band_gap_eV": 0.0, "band_gap_with_spin_orbit_eV": 0.0, "magnetic_order": "antiferromagnetic", "kind_of_order_is_decided_in_this_method": false}, "notes_on_the_results": {"notes": ["HSE06's state is the lower of two that were found with the d or f orbitals filled differently, by 3 meV per atom.", "The remaining notes are on the crystal's structure and ground state.", "The magnetic order is undecided, since the lowest states are too close to rank with confidence."]}, "run_times": {"this_property": ["HSE06 single point with band energies, 2 runs (20 atoms, 30 k-points, bands at 12 k-points, spin-polarised): 2.8 to 3.7 min each on 32 vCPUs.", "PBEsol+U single point, 2 runs (20 atoms, 6 k-points, spin-polarised): 12 to 19 s each on 4 vCPUs (AMD EPYC).", "PBEsol+U search for the lowest filling of the orbitals (20 atoms, 6 k-points, spin-polarised, light settings): 5.1 min on 4 vCPUs (AMD EPYC).", "Together these used 3.8 vCPU-hours."]}}